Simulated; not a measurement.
{"formula": "Ir6Al2B", "space_group": "Fm-3m", "property": "orbital make-up of the electronic states", "method": {"name": "r²SCAN, with Löwdin's projections of the states", "program": "our DFT code", "known_error": "In our tests on 61 crystals, our DFT code and VASP agreed within 0.05 eV on a centre and 1 point on a share nine times in ten, but another choice of orbitals often changes a share by 10 to 60% of itself, and typically moves a centre by 0.1 eV, or by 0.3 for an early metal's d and 0.7 for a metal's p."}, "notes": ["Our DFT code projects the states on free atoms' orbitals, made orthogonal by Löwdin's method, and our own script averages over energy, so counts and shares are approximate.", "A shell's centre is the mean energy of the middle 80% of its filled states, over all its element's atoms, and its marks are the means around their 10% and 90% points. Its count includes its share of the bonds, so a formally empty shell has one too.", "Energies are from the Fermi level, and states are counted down to −12 eV, or −17 for Al 3p and B 2p. A shell may have gaps between its marks, so its centre is a mean and needn't be a level. Weight in a distant band can pull a mark far out, and the centre too.", "Densities of states are of both spins, and are converged to about 5%, except beside narrow peaks and in dips. Those at the Fermi level are averaged over about 0.1 eV, so beside a steep edge they take in its tail.", "The rest of the states lies in shells that aren't named, such as most elements' outer s, or in no orbital, as between the atoms. Most metals' empty p shells aren't projected on, so their neighbours' counts and shares take in part of that weight.", "These states are calculated without spin–orbit coupling, which would split Ir 5d."], "values": {"filled_shells": {"Ir 5d": {"electrons_per_atom": 7.9, "centre_eV": -3.26, "lower_mark_eV": -6.4, "upper_mark_eV": -0.7}, "Al 3p": {"electrons_per_atom": 2.1, "centre_eV": -4.54, "lower_mark_eV": -7.9, "upper_mark_eV": -1.6}, "B 2p": {"electrons_per_atom": 2.6, "centre_eV": -5.93, "lower_mark_eV": -8.2, "upper_mark_eV": -1.8}}, "states_at_the_fermi_level_per_eV_per_atom": 0.45, "mean_states_per_eV_per_atom_in_ranges_from_the_fermi_level": {"−1.5 to 0 eV": 1.02, "−0.3 to 0 eV": 0.73, "0 to 0.3 eV": 0.38, "0 to 1.5 eV": 0.34}, "shares_at_the_fermi_level_percent": {"Ir 5d": 75, "Al 3p": 6, "B 2p": 2, "the rest": 17}, "states_at_the_fermi_level_per_eV_per_atom_of_its_element": {"Ir 5d": 0.51, "Al 3p": 0.11, "B 2p": 0.099}}, "structure": {"cell": {"a": 7.869}, "sites": [["Ir", "24e", 0.2585, 0, 0], ["Al", "8c", 0.25, 0.25, 0.25], ["B", "4a", 0, 0, 0]], "relaxed_in": "r²SCAN", "starting_structure": "a calculated one from the Alexandria database"}, "ground_state": {"method": "r²SCAN", "program": "our DFT code", "energy_above_hull_meV_per_atom": 87, "magnetic_order": "none"}, "notes_on_the_results": {"notes": ["Within 1.5 eV of the Fermi level the density of states, per eV and atom and averaged over about 0.1 eV, is highest (1.39) at −1.20 eV. It stays above half of that from −2.58 to −0.12 eV, which reaches beyond those 1.5 eV. Within 1.5 eV of the Fermi level it is lowest (0.26) at +0.60 eV.", "The remaining notes are on the crystal's structure and ground state.", "Spin–orbit coupling takes the ground state's density of states at the Fermi level from 0.45 to 0.56 per eV per atom."]}, "run_times": {"this_property": ["Our DFT code, r²SCAN single point with density of states (9 atoms, 8×8×8 k-mesh, 15×15×15 k-mesh for the density of states): 38 s on 4 vCPUs (Intel Xeon)."]}}